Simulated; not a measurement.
{"formula": "AuGa2", "space_group": "Fm-3m", "property": "the elastic constants, and the bulk, shear and Young's moduli", "method": {"name": "small strains, starting from the crystal as relaxed in PBE+D3", "program": "our DFT code", "run_in": "PBE+D3", "as_run": ["Our DFT code strained the relaxed crystal, in PBE+D3."], "in_general": "The cell is strained slightly along each independent direction, its atoms are relaxed, and the elastic constants are read from the stresses, in the ground state's own method and magnetic order. The moduli are Hill's means for a dense polycrystal at 0 K. They say how a perfect crystal gives at first, and nothing of when it yields or breaks. Our DFT code, VASP or ABINIT gives the forces and stresses, and our own scripts fit the constants to them. Outside our DFT code they also relax the atoms, and they correct VASP's stress for its cutoff."}, "notes": ["Our DFT code strained the relaxed crystal, in PBE+D3."], "values": {"bulk_modulus_in_GPa": 80, "shear_modulus_in_GPa": 17, "Young's_modulus_in_GPa": 47}, "structure": {"cell": {"a": 6.117}, "sites": [["Au", "4a", 0, 0, 0], ["Ga", "8c", 0.25, 0.25, 0.25]], "relaxed_in": "PBE+D3", "starting_structure": "a measured one from the Crystallography Open Database"}, "notes_on_the_results": {"notes": ["Elastic constants in GPa (atoms relaxed under strains of about 2%): C₁₁ = 94.3, C₁₂ = 73.5, C₄₄ = 23.2.", "A polycrystal, by Hill's mean: bulk modulus 80.5 GPa, shear modulus 16.8 GPa, Young's modulus 47.1 GPa, Poisson's ratio 0.40."]}, "run_times": {"this_calculation": ["Our DFT code, PBE+D3 relaxation in a fixed cell for the elastic constants, 2 runs (3 atoms, 17×17×17 k-mesh, 3 steps): 11 to 16 s each on 16 vCPUs."]}}